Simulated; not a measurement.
{"formula": "Ba2CuAsO", "space_group": "P2_1/m", "property": "lattice thermal conductivity", "of": {"temperature_K": 600}, "method": {"name": "the phonons' Boltzmann equation with three-phonon, four-phonon and isotope scattering, and wave-like tunnelling between branches, on forces from r²SCAN+rVV10", "program": "The DFT code, phono3py 4.13 and FourPhonon 1.3, with our own scripts for the force constants", "known_error": "In our tests near 300 K, some in PBEsol, crystals that were too anharmonic for this method or had imaginary modes came out at 0.3 to 4 times the measured value."}, "notes": ["The crystal is taken as perfectly ordered, and any mixing of its elements on one kind of site, as in a solid solution, would usually lower the conductivity, and greatly if their masses differ widely.", "An element's sites are numbered in the order in which the structure lists them.", "Wavevectors q are in the reciprocal axes of the conventional cell.", "The remaining notes are on the crystal's structure and ground state.", "r²SCAN binds monovalent Cu in oxides too weakly against divalent Cu and the metal, by about 0.1 eV for each Cu atom in our test against measurement. So it makes Cu₂O unstable against CuO and Cu, though the real one is stable.", "r²SCAN+rVV10 puts Cu's and Ag's filled d levels too high, so such a compound's gap is typically 0.6 to 1.1 eV too narrow, and can close."], "caution": "Some of these results are doubtful; see the notes after them.", "structure": {"cell": {"a": 6.924, "b": 4.188, "c": 8.777, "beta": 108.09}, "sites": [["Ba", "2e", 0.2025, 0.25, 0.3844], ["Ba", "2e", 0.2222, 0.25, 0.9682], ["Cu", "2e", 0.5271, 0.25, 0.7507], ["As", "2e", 0.6591, 0.25, 0.2978], ["O", "2e", 0.8324, 0.25, 0.8355]], "relaxed_in": "r²SCAN+rVV10", "starting_structure": "a calculated one from the Alexandria database"}, "values": {"conductivity_W_per_m_K": null}, "ground_state": {"method": "r²SCAN+rVV10", "program": "dft", "energy_above_hull_meV_per_atom": 62, "magnetic_order": "none"}, "notes_on_the_results": {"notes": ["The conductivity isn't settled, since in displacements as large as thermal motion's at 600 K the cubic forces are 31.7% of the harmonic ones, and we trust force constants of the lattice at rest only up to 30%. Its phonons' widths are on average 7.8% of their frequencies. The fitted force constants give no imaginary phonon.", "The solution itself came to 1.19 W/(m K), as a mean over directions. That and the figures below may be far off, and count as no values. In our tests, crystals that were too anharmonic mostly came out at 0.4 to 0.9 times their measured conductivities, but CuI at 4 times. The force constants were fitted to the forces in 142 randomly displaced supercells, with Born charges found by perturbation theory with r²SCAN.", "By direction, the solution came to 1.01 W/(m K) along a, 1.46 along b and 1.06 along c, and its principal values are 0.98, 1.14 and 1.46. The lowest lies 25° from a.", "The heat capacity is 1.69 MJ/(m³ K). In displacements as large as classical thermal motion's, the cubic forces are 32% of the harmonic ones. The strongest bonds set that figure, which says little of a loosely held atom. Over all the modes, most of which carry little heat, the phonons' widths are on average 7.8% of their frequencies. Four-phonon collisions make 13% of the scattering of those that carry the heat.", "Half of the heat is carried by phonons below 37 cm⁻¹, and nine tenths below 90, in a spectrum that reaches 448 and whose widest gap runs from 269 to 379. Half is carried by free paths of over 14 nm, in modes that hold 0.81% of the heat capacity. Half is carried by phonons that are faster than 2.0 km/s, and half by those that live longer than 5.5 ps. These medians follow whichever modes still carry the heat, so more scattering can raise them.", "By frequency, in steps of 20 cm⁻¹ from zero, the shares of the heat are 19, 33, 21, 11, 7 and 3%, with 5% above 120. By branch, counted from the lowest at each wavevector, the first 6 carry 26, 24, 25, 3, 2 and 3%, and the other 24 together 16%.", "These are the 8 modes with the largest shares of the heat on this mesh of 945 wavevectors, each with its number of equivalent wavevectors, its frequency, speed and lifetime, and their joint share: branch 1 at q = (0, 1/15, 0), ×2, 11 cm⁻¹, 2.2 km/s, 83 ps, 2.5%; branch 3 at q = (1/9, 0, 0), ×2, 21 cm⁻¹, 3.7 km/s, 27 ps, 2.4%; branch 3 at q = (0, 0, 1/7), ×2, 22 cm⁻¹, 3.8 km/s, 25 ps, 2.4%; branch 3 at q = (1/9, 0, −1/7), ×2, 25 cm⁻¹, 3.7 km/s, 26 ps, 2.3%; branch 3 at q = (0, 1/15, 0), ×2, 24 cm⁻¹, 4.5 km/s, 19 ps, 2.3%; branch 2 at q = (0, 1/15, 1/7), ×4, 18 cm⁻¹, 2.3 km/s, 38 ps, 2.2%; branch 1 at q = (1/9, 0, 0), ×2, 12 cm⁻¹, 2.0 km/s, 72 ps, 1.9%; branch 2 at q = (1/9, 0, 0), ×2, 12 cm⁻¹, 2.2 km/s, 64 ps, 1.9%. The modes nearest Γ also stand for the longer waves that the mesh misses, so their shares, and those of the lowest frequencies, depend on the mesh.", "It would be 15% higher without four-phonon scattering, the same with one isotope of each element, and the same by relaxation times, which treat every collision as resisting the flow. Tunnelling between modes gives 15% of it, or 0.18 W/(m K), which is left out of the shares of the heat above. Our own correction for the longest sound waves, which phono3py's mesh samples poorly, gives 12% of the conductivity. In grains of 100 nm, whose walls scatter every phonon, it is 0.97 W/(m K), or 82% as much. That includes 0.18 W/(m K) of tunnelling, which was calculated again with the walls' scattering added to the modes' widths. Of the heat in those grains, tunnelling aside, half is carried below 46 cm⁻¹ and nine tenths below 99, and the lowest three branches carry 69%. With tunnelling, the conductivity within such a grain is 0.78 W/(m K) along a, 1.24 along b and 0.84 along c. Tunnelling isn't calculated again for the mean values without four-phonon scattering and with one isotope of each element, but is held at 0.18 W/(m K).", "By the fitted force constants, the lowest optical mode at Γ is 64 cm⁻¹, moving the atoms mostly along b, with 100% of its kinetic energy on Ba (50% on Ba2 and 50% on Ba1); and the lowest mode of the waves that double the cell, at q = (0, 0, 1/2), is 37 cm⁻¹, moving the atoms mostly along a, with 62% of its kinetic energy on Ba (49% on Ba2 and 12% on Ba1), 17% on As and 17% on Cu. Under 40 cm⁻¹ the fit can be off by tens of cm⁻¹, and can hide a weak instability. A mode can be low because its atoms are heavy, so these shares needn't show which atom is held most loosely.", "At 600 K its phonons are strongly damped. Heat then also shifts their frequencies, which is left out, and can change the value by a third or more.", "A separate calculation of its harmonic spectrum, by frozen waves, found no imaginary mode at its own wavevectors."]}, "run_times": {"this_property": ["Drawing of randomly displaced supercells: 2 s on 4 vCPUs (Intel Xeon).", "r²SCAN+rVV10 single point, 114 runs: from 7 s (40 atoms, 8 k-points) to 28 s (50 atoms, 2×2×2 k-mesh) on 16 vCPUs, summing to 28 min.", "r²SCAN+rVV10 single point, 32 runs (30 atoms): from 19 s (8 k-points) to 32 s (2×2×2 k-mesh) on 4 vCPUs, summing to 14 min.", "r²SCAN DFPT permittivity and Born charges with their ground state (10 atoms, 144 k-points, further k-points of its own for the field's response): 68 s on 16 vCPUs (AMD EPYC).", "phono3py and FourPhonon, phonon Boltzmann transport with three-phonon scattering and randomly sampled four-phonon processes, after a fit of force constants to given forces (10 atoms, 945 three-phonon q-points): 5.6 min on 16 vCPUs (AMD EPYC).", "Together these used 10 vCPU-hours."]}}